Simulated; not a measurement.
{"formula": "RbTlCdBr4", "space_group": "P2_1/m", "property": "relaxed structure and formation energy", "method": {"name": "r²SCAN+rVV10", "program": "our DFT code"}, "notes": ["A learned potential took the relaxation's first steps, and DFT finished it. No distortion of lower symmetry was looked for, except any that an order of spins or orbitals brings, so the crystal may be unstable against one.", "The values with spin–orbit coupling rest on a further run, with no atom moved. All the others leave it out. In our tests on six compounds, our DFT code and VASP differed by 0.01 eV per atom on average in the coupling's effect on the formation energy.", "The hull is built from a list of measured and predicted phases of these elements, in the same method. Most of those were relaxed by a learned potential and then loosely by DFT, which in a few left the potential's cell as it was.", "Without spin–orbit coupling, which lowers free atoms of Tl, Pb, Bi and Po, the cohesive energy is too high.", "A label such as Br1 counts that element's sites, in the structure's order.", "The formation energy is relative to bcc Rb, hcp Tl, hcp Cd and solid Br₂.", "Our list of phases has no other structure of this formula, so none was compared.", "Without spin–orbit coupling, the gap in r²SCAN+rVV10 of a halide of Tl or Pb is typically about 10% too narrow."], "values": {"formation_energy_eV_per_atom": -1.268, "energy_above_hull_meV_per_atom": 49, "cohesive_energy_eV_per_atom": 2.76, "band_gap_eV": 3.83, "gap_is_direct": false, "least_direct_gap_eV": 4.03, "density_g_per_cm3": 4.85, "volume_Å3_per_atom": 35.28, "magnetic_order": "none", "formation_energy_with_spin_orbit_eV_per_atom": -1.24, "band_gap_with_spin_orbit_eV": 3.77, "least_direct_gap_with_spin_orbit_eV": 3.88, "dimensions_of_bonding": 3, "is_polar": false, "nearest_neighbours_Å": {"Cd–Br": 2.58, "Tl–Br": 3.35, "Rb–Br": 3.37}, "neighbours": {"Rb": "8 Br at 3.37 to 3.91 Å", "Tl": "8 Br (6 at 3.35 to 3.38 and 2 at 4.00 Å) and 2 Cd at 3.89 and 3.93 Å [1 more Br at 4.57 Å]", "Cd": "4 Br (1 at 2.58, 1 at 2.59 and 2 at 2.61 Å) [CdBr₄ tetrahedron, angles 97 to 117°]", "Br1": "1 Cd at 2.59 Å, 1 Tl at 3.37 Å and 3 Rb (1 at 3.39 and 2 at 3.91 Å)", "Br2": "1 Cd at 2.58 Å, 3 Tl (1 at 3.35 and 2 at 4.00 Å) and 1 Rb at 3.37 Å", "Br3": "1 Cd at 2.61 Å, 2 Tl at 3.36 and 3.38 Å and 2 Rb at 3.49 and 3.52 Å"}, "lowest_mixture_of_other_formulas": [{"formula": "RbCdBr3", "space_group": "Pnma", "share_of_atoms": 0.714, "formation_energy_eV_per_atom": -1.463, "structure_is_from": "the Materials Project"}, {"formula": "TlBr", "space_group": "Pm-3m", "share_of_atoms": 0.286, "formation_energy_eV_per_atom": -0.954, "structure_is_from": "the Materials Project"}], "energy_above_that_mixture_meV_per_atom": 49}, "structure": {"cell": {"a": 7.453, "b": 7.465, "c": 9.339, "beta": 108.11}, "sites": [["Rb", "2e", 0.2456, 0.25, 0.4387], ["Tl", "2e", 0.2783, 0.25, 0.9455], ["Cd", "2e", 0.7291, 0.25, 0.8124], ["Br", "2e", 0.9162, 0.25, 0.6209], ["Br", "2e", 0.9227, 0.25, 0.0942], ["Br", "4f", 0.5143, 0.0124, 0.252]], "relaxed_in": "r²SCAN+rVV10", "before_relaxation": {"source": "a calculated one from the Alexandria database", "space_group": "P2_1/m", "cell": {"a": 7.841, "b": 7.844, "c": 9.499, "beta": 107.95}, "sites": [["Rb", "2e", 0.2455, 0.25, 0.4418], ["Tl", "2e", 0.2811, 0.25, 0.9484], ["Cd", "2e", 0.7364, 0.25, 0.8124], ["Br", "2e", 0.929, 0.25, 0.63], ["Br", "2e", 0.9405, 0.25, 0.088], ["Br", "4f", 0.4939, 0.0065, 0.2484]]}}, "notes_on_the_results": {"notes": ["Through its 8 Br, Tl shares edges with 4 Tl and 4 Cd, and corners with 2 Tl. Through its 4 Br, Cd shares edges with 4 Tl. That count leaves out Rb.", "No moments survive from a start with parallel spins.", "The band gap is indirect, from a point near k = (0, 0.31, 0.5) to a point near k = (0.16, 0, −0.03). The least direct gap lies at a point near k = (0.26, 0.03, 0.04). Here k is in the reciprocal axes of the conventional cell."], "on_the_method": {"known_error": "On compounds with a large volume per atom in our tests, it missed measured formation enthalpies by 0.06 eV per atom and volumes by 1.7% on average. Its competing phases and elements may have used any of our builds. Put on one zero, their energies agreed within 0.13 meV per atom in nine of ten, but about one magnetic run in fifty ended in another state."}}, "run_times": {"relaxation_and_ground_state": ["The learned potential PET-MAD, first guess at the structure, which DFT may not use (14 atoms): 16 s on 4 vCPUs (AMD EPYC).", "Our DFT code, r²SCAN+rVV10 single point (14 atoms, 3×3×3 k-mesh, spin-polarised): 24 s on 16 vCPUs (Intel Xeon).", "Our DFT code, r²SCAN+rVV10 single point (14 atoms, 18 k-points): 14 s on 4 vCPUs (Intel Xeon).", "Our DFT code, r²SCAN+rVV10 relaxation, 2 runs (14 atoms): 7 s (90 k-points, 2 steps) and 33 s (3×3×3 k-mesh, 8 steps) on 16 vCPUs.", "Our DFT code, r²SCAN+rVV10 single point with band energies, 3 runs (14 atoms, 3×3×3 k-mesh): from 5 s (bands at 27 k-points) to 27 s (bands at 76 k-points) on 16 vCPUs, summing to 38 s.", "Our DFT code, r²SCAN+rVV10+SOC single point with band energies (14 atoms, 18 k-points, bands at 16 k-points): 37 s on 16 vCPUs (Intel Xeon).", "Together these used 39 vCPU-minutes."]}}